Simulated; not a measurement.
{"formula": "Tl3Mg2UTe6", "space_group": "C2/m", "property": "magnetic ground state among collinear orders", "method": {"name": "r²SCAN+rVV10", "program": "dft", "known_error": "On compounds of Ce, Yb and the actinides in our tests, it told rightly whether a magnet has a net moment or is an antiferromagnet in 29 of 41, and gave moments to 30 of 43 that have no magnetic order. Its competing phases and elements may have used any of our builds. Put on one zero, their energies agreed within 0.13 meV per atom in nine of ten, but about one magnetic run in fifty ended in another state."}, "notes": ["The moments are spins alone, and a site's is that within a sphere whose radius is about 0.4 of its atom's shortest bond.", "A label such as Te1 counts that element's sites, in the structure's order.", "The values with spin–orbit coupling rest on a further run, with no atom moved and the spins started along c. All the others leave it out. A small change in an actinide's spin doesn't show that the coupling matters little.", "A partly filled 5f shell has several states in r²SCAN, and a calculation can end in one that is up to 0.1 eV per atom above the lowest, with another gap and another ranking of the magnetic orders.", "The moments on uranium are the spins alone, without the orbital moment, which opposes the spin and is usually as large or larger. The real moments on uranium, and their order, may be quite different, or they may vanish.", "The fillings of the 5f orbitals in these states weren't compared, so some of the difference between them may not be a coupling of the spins.", "With moments on an open 5f shell, the gap in r²SCAN+rVV10 was typically one to two thirds of HSE06's in our tests, both without spin–orbit coupling, which may narrow them."], "caution": "Some of these results are doubtful; see the notes after them.", "structure": {"cell": {"a": 7.435, "b": 12.887, "c": 8.422, "beta": 107.05}, "sites": [["Tl", "2a", 0, 0, 0], ["Tl", "4g", 0, 0.3343, 0], ["Mg", "4h", 0, 0.1671, 0.5], ["U", "2d", 0, 0.5, 0.5], ["Te", "4i", 0.2366, 0, 0.7113], ["Te", "8j", 0.2368, 0.3333, 0.709]], "relaxed_in": "r²SCAN+rVV10", "starting_structure": "a calculated one from the Alexandria database"}, "values": {"magnetic_order": "antiferromagnetic", "kind_of_order_is_decided_in_this_method": true, "net_moment_μB_per_formula_unit": 0.0, "site_moments_μB": {"U": [1.8, -1.8], "Te1": [0.07, -0.07], "Te2": [0.08, -0.08]}, "with_spin_orbit": {"sizes_of_spin_moments_μB": {"U": 1.61}}, "without_it_on_the_same_k_points": {"sizes_of_spin_moments_μB": {"U": 1.8}}, "list_of_orders": [{"order": "the ground state's order (spins opposed in none of the U–U pairs at 7.43 Å and all at 8.44 Å)", "energy_meV_per_magnetic_atom": -29}, {"order": "spins opposed in 2/3 of the U–U pairs at 7.43 Å and all at 8.44 Å", "energy_meV_per_magnetic_atom": -29}, {"order": "spins opposed in 2/3 of the U–U pairs at 7.43 Å and none at 8.44 Å", "energy_meV_per_magnetic_atom": -28}, {"order": "parallel spins", "energy_meV_per_magnetic_atom": 0}]}, "ground_state": {"method": "r²SCAN+rVV10", "program": "dft", "energy_above_hull_meV_per_atom": 17}, "notes_on_the_results": {"notes": ["By their coarse meshes of k-points, the list's energies can be several meV off.", "Spins are parallel out to 7.44 Å, and opposed in all of the U–U pairs at 8.42 Å and in all at 9.46 Å. The spins form alternating (001) layers, 8.1 Å apart. With its spins parallel, the net moment is 1.01 μB per formula unit, which counts the spin outside the spheres too.", "This is the lowest state found from seven collinear starts. The list's distances and energies, per U, are from rougher runs with fewer k-points, on the structure relaxed from parallel spins. With the two compared states relaxed and with the full k-points, this state lies 30 meV per U below parallel spins. The list leaves out further states, from −22 up. In the list, the state at 0 is a metal.", "The ground state's band edges weren't searched for again with spin–orbit coupling, so its gap with that may be too wide."]}}